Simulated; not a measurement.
{"formula": "Sr2AuBi", "space_group": "Fm-3m", "property": "band gap under pressure", "method": {"name": "r²SCAN+rVV10, from cells of slightly less and more volume with the shape and atoms relaxed, at 0 K", "program": "dft", "known_error": "In our tests of r²SCAN on nine mostly stiff crystals without moments, the gap's dE/d ln V was on average 1.0 eV from the measured one and its dE/dP 7 meV per GPa, though a soft crystal's error per GPa can be many times that."}, "notes": ["The slopes leave out spin–orbit coupling, which can change them.", "The remaining notes are on the crystal's structure and ground state.", "Without spin–orbit coupling, the gap in r²SCAN+rVV10 of a compound of Pb, Bi or Po can be far wider than the real one, as it is in PbTe and Bi₂Te₃.", "With spin–orbit coupling a gap in r²SCAN+rVV10 is usually too narrow, so it needn't be nearer the real one than the gap without."], "caution": "Some of these results are doubtful; see the notes after them.", "structure": {"cell": {"a": 7.91}, "sites": [["Sr", "8c", 0.25, 0.25, 0.25], ["Au", "4a", 0, 0, 0], ["Bi", "4b", 0.5, 0.5, 0.5]], "relaxed_in": "r²SCAN+rVV10", "starting_structure": "a calculated one from the Materials Project"}, "values": {"gap_slope_with_pressure_meV_per_GPa": -32.5, "gap_slope_with_log_volume_eV": 1.33, "least_direct_gap_slope_with_log_volume_eV": -0.82, "hydrostatic_bulk_modulus_GPa": 40.9}, "ground_state": {"method": "r²SCAN+rVV10", "program": "dft", "energy_above_hull_meV_per_atom": 39, "band_gap_eV": 0.62, "band_gap_with_spin_orbit_eV": 0.42, "magnetic_order": "none"}, "notes_on_the_results": {"notes": ["With 2% less and more volume (steps of 0.02 in ln V), and the shape and atoms relaxed, the pressure changes by +0.85 and −0.78 GPa, which is a bulk modulus of 40.9 GPa.", "The r²SCAN+rVV10 gap changes by −27 meV when squeezed and by +26 meV when stretched, so dE/d ln V is 1.33 eV and dE/dP is −32.5 meV per GPa.", "The least direct gap changes by +17 meV when squeezed and by −16 meV when stretched, so its dE/d ln V is −0.82 eV and its dE/dP is 20.0 meV per GPa.", "A slope of under 1 eV in the volume is within the method's error, so even its sign is unsure."]}, "run_times": {"this_property": ["r²SCAN+rVV10 relaxation in a fixed cell, 3 runs (4 atoms, 7×7×7 k-mesh, 1 step): 8 s each on 4 vCPUs (AMD EPYC), summing to 24 s.", "r²SCAN+rVV10 single point with band energies, 3 runs (4 atoms, 6×6×6 k-mesh): from 6 s (bands at 25 k-points) to 7 s (bands at 23 k-points) on 4 vCPUs (AMD EPYC), summing to 20 s.", "Together these used 2.9 vCPU-minutes."]}}